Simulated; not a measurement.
{"formula": "Sr2PdZn6", "space_group": "P-3m1", "property": "relaxed structure and formation energy", "method": {"name": "r²SCAN", "program": "dft", "known_error": "On alloys and other crystals with few anions or none in our tests, it missed measured formation enthalpies by 0.05 eV per atom and volumes by 1.5% on average. Its competing phases and elements may have used any of our builds. Put on one zero, their energies agreed within 0.13 meV per atom in nine of ten, but about one magnetic run in fifty ended in another state."}, "notes": ["A learned potential took the relaxation's first steps, and DFT finished it. No distortion of lower symmetry was looked for, except any that an order of spins or orbitals brings, so the crystal may be unstable against one.", "The hull is built from a list of measured and predicted phases of these elements, in the same method. Most of those were relaxed by a learned potential and then loosely by DFT, which in a few left the potential's cell as it was.", "In our tests the cohesive energies of 22 transition metals missed by 0.4 eV per atom on average, and a compound carries its elements' errors in proportion.", "The states at the Fermi level are averaged over about 0.1 eV.", "The formation energy is relative to fcc Sr (ferromagnetic in r²SCAN, unlike the real metal; the moments lower that metal by about 8 meV per Sr atom), fcc Pd (ferromagnetic in r²SCAN, unlike the real metal; the moments lower that metal by about 10 meV per Pd atom) and hcp Zn.", "Our list of phases has no other structure of this formula, so none was compared."], "values": {"formation_energy_eV_per_atom": -0.282, "energy_above_hull_meV_per_atom": 82, "cohesive_energy_eV_per_atom": 2.12, "band_gap_eV": 0.0, "states_at_fermi_level_per_eV_per_atom": 0.42, "unenhanced_sommerfeld_coefficient_mJ_per_K2_per_mol_of_atoms": 0.99, "density_g_per_cm3": 6.27, "volume_Å3_per_atom": 19.83, "magnetic_order": "none", "dimensions_of_bonding": 3, "is_polar": false, "nearest_neighbours_Å": {"Zn–Zn": 2.61, "Pd–Zn": 2.68, "Sr–Zn": 3.14}, "neighbours": {"Sr": "12 Zn (6 at 3.14, 3 at 3.36 and 3 at 3.51 Å), 3 Pd at 3.49 Å and 3 Sr at 3.81 Å", "Pd": "6 Zn at 2.68 Å and 6 Sr at 3.49 Å [icosahedron]", "Zn": "6 Zn (2 at 2.61, 2 at 2.84 and 2 at 3.01 Å), 1 Pd at 2.68 Å and 4 Sr (2 at 3.14, 1 at 3.36 and 1 at 3.51 Å)"}, "lowest_mixture_of_other_formulas": [{"formula": "SrZn5", "space_group": "Pnma", "share_of_atoms": 0.667, "formation_energy_eV_per_atom": -0.26, "structure_is_from": "the Materials Project"}, {"formula": "SrPdZn", "space_group": "P6_3/mmc", "share_of_atoms": 0.333, "formation_energy_eV_per_atom": -0.573, "structure_is_from": "Alexandria"}], "energy_above_that_mixture_meV_per_atom": 82}, "structure": {"cell": {"a": 5.847, "c": 6.028}, "sites": [["Sr", "2d", "1/3", "2/3", 0.1471], ["Pd", "1a", 0, 0, 0], ["Zn", "6i", 0.1714, 0.8286, 0.6613]], "relaxed_in": "r²SCAN", "before_relaxation": {"source": "a calculated one from the Alexandria database", "space_group": "P-3m1", "cell": {"a": 6.007, "c": 5.943}, "sites": [["Sr", "2d", "1/3", "2/3", 0.1533], ["Pd", "1a", 0, 0, 0], ["Zn", "6i", 0.1731, 0.8269, 0.6635]]}}, "notes_on_the_results": {"notes": ["No lower state came from starting with parallel spins."]}, "run_times": {"relaxation_and_ground_state": ["The learned potential PET-MAD, first guess at the structure, which DFT may not use (9 atoms): 17 s on 4 vCPUs (AMD EPYC).", "r²SCAN single point, 5 runs (9 atoms): from 9 s (180 k-points, light settings) to 17 s (600 k-points) on 4 vCPUs (AMD EPYC), summing to 60 s.", "r²SCAN relaxation, 2 runs (9 atoms): 9 s (600 k-points, 5 steps) and 12 s (288 k-points, 6 steps) on 16 vCPUs (AMD EPYC).", "r²SCAN single point with band energies (9 atoms, 336 k-points, bands at 177 k-points): 11 s on 16 vCPUs (AMD EPYC).", "Together these used 14 vCPU-minutes."]}}